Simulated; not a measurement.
{"step": "O2* → 2 O*", "face": "CoSi₂(110)", "about": "Part of a network of reactions for the thermal atomic layer deposition of CoSi2 on itself. The slab was cut from the crystal at rev-vdW-DF2's lattice (a = 5.349 Å), and is 7.6 Å thick, with its lowest 60% of atoms held and Co and Si outermost. In rev-vdW-DF2 its surface energy is 16% above that of the lowest face that was tried, (111), at chemical potentials midway between those of the film's equilibria with its two neighbouring solids. In rev-vdW-DF2's tests of this slab with Cl, CO and an adatom, a finer k-mesh than the energies' moved an energy of adsorption by up to 0.03 eV (1.8%), a wider cell (where the site was the same) by 0.02 eV (1.3%), and more held layers by 0.03 eV (1.8%), where the percentages are of those energies' mean size.", "method": "Plane-wave PAW DFT in our DFT code. rev-vdW-DF2 made the structures and vibrations, from starts that learned potentials proposed, and r²SCAN+rVV10, optB88-vdW and RPBE are single points on those structures. optB88-vdW is close kin to rev-vdW-DF2, so their agreement shows little, and RPBE has no dispersion, so it binds large fragments too weakly. A star marks what is adsorbed. Each fragment is alone in its cell on a clean face, where a film that grows is crowded and rough. Energies are electronic, with no zero-point energy unless they say so. The slab is Co30Si60, with its lowest 54 atoms held, in a cell of 1.21 nm² by 22.5 Å, with a dipole correction. Its k-mesh is 2×2 shifted for structures and 3×3 shifted for energies, which are extrapolated from a Gaussian smearing of 0.2 eV. Each energy had a search for lower electronic states. rev-vdW-DF2's also tested for a magnet, and the other methods have spin only where it found one. Wavenumbers are with the slab held still, so by the reduced mass the stretch of a bond to one of its atoms is too low, by up to about half where that atom is much the lighter. Reactants and products are each at their lowest found, and apart, from runs that aren't among those timed here. For a metal complex that any cycle doses, a whole silane, H2, O2, O3 and N2O, that is only among the forms in which it lands from the gas. Free molecules and solids were relaxed in rev-vdW-DF2 too, in cells and meshes of their own, and each method has one cutoff for them and the slab. Atoms count as bonded within 1.22 times the sum of their covalent radii plus 0.1 Å, and hollows of different stacking aren't told apart.", "search": "The learned potential PET-MAD began 18 scans and 40 guesses with the bonds half made, and refined the lowest, which it also tried at 24 other places. Another learned potential climbed from 32 copies of the lowest tops. DFT tried 2 of the lowest paths, and a lower one may exist. Moves between sites and conformers are taken to be faster than the step. One calculator jumped between all these structures, which is the likely cause of any warning on its trajectory's energy.", "known_errors": ["Against 15 barriers of small molecules on Ru, Rh, Ir and NiAl, derived from measurements (three are those of functionals that match molecular beams, one of them RPBE), the mean absolute error was 0.41 eV (46% of the mean size) in rev-vdW-DF2, 0.50 (55%) in r²SCAN+rVV10, 0.35 (39%) in optB88-vdW and 0.16 (18%) in RPBE. On average rev-vdW-DF2 put the 7 from the gas 0.56 eV (77%) too low, the 5 splittings on the surface 0.29 eV (31%) too low and the 3 recombinations 0.28 eV (22%) too high. In rev-vdW-DF2, 29 differences between them of over 0.2 eV (0.87 on average) were 58% off, and 86% had the right sign. So rev-vdW-DF2 missed our pass mark (0.2 eV and 25%, with differences under 50% off and 85% right in sign). RPBE met it. Trends between faces are barely tested. No measured case had a halogen, a precursor or a large ligand, or was on Mo or a silicide.", "A random 162 steps were searched again on PET-MAD alone, about three times as hard and from another seed. In rev-vdW-DF2 its top was over 0.1 eV lower (about 14% of a typical barrier) in 24, and that much higher in 11. Only 10 of the lower ones were converged saddles that lead to the products, and those were at most 0.5 eV lower.", "As a test of the program alone, VASP made r²SCAN+rVV10 single points on the same structures for 1099 steps of smaller fragments without spin. Its barriers differed from our DFT code's by a mean 0.004 eV (0.6% of their mean size), and by at most 0.03."], "outcome": "The top is a saddle that was converged on DFT's forces, with a negative curvature along its mode. DFT relaxations from its two sides gave the structures before and after it. Those could stop at 0.05 eV/Å, so either may be a shelf and no true minimum.", "top_above_the_reactants_eV": {"rev-vdW-DF2": 0.03, "r²SCAN+rVV10": 0.08, "optB88-vdW": 0.01, "RPBE": 0.05, "range": "0.07 eV, of values near zero (0.07 eV without RPBE)"}, "top_above_the_free_molecule_eV": {"rev-vdW-DF2": -3.04, "r²SCAN+rVV10": -3.03, "optB88-vdW": -3.16, "RPBE": -2.35, "range": "0.81 eV, 28% of their mean size (0.13 eV without RPBE)", "signs": "agree"}, "reaction_energy_eV": {"rev-vdW-DF2": -4.4, "r²SCAN+rVV10": -4.61, "optB88-vdW": -4.48, "RPBE": -4.27, "range": "0.34 eV, 8% of their mean size (0.21 eV without RPBE)", "signs": "agree"}, "rates": {"about": "By transition-state theory, at kT/h over the highest in free energy of the top and the two sides, with no tunnelling, diffusion or count of equivalent paths. Where two fragments meet, a constant is per site, and is to be multiplied by both coverages. The adsorbate's atoms vibrate harmonically on a rigid slab, with imaginary modes and those under 50 cm⁻¹ raised to that, which understates the entropy of what is loosely bound.", "°C": [200, 300, 400], "forward": {"rev-vdW-DF2_zero_point_change_to_the_top_eV": -0.03, "rev-vdW-DF2_prefactor_over_the_top_at_300_°C_per_s": "7.9e+12", "log10_rate_constant_per_s": {"rev-vdW-DF2": [12.8, 12.9, 12.9], "r²SCAN+rVV10": [12.3, 12.5, 12.6], "optB88-vdW": [13.0, 13.1, 13.1], "RPBE": [12.7, 12.7, 12.8], "range": [0.7, 0.6, 0.5], "range_without_RPBE": [0.7, 0.6, 0.5]}}, "backward": {"rev-vdW-DF2_zero_point_change_to_the_top_eV": -0.06, "rev-vdW-DF2_prefactor_over_the_top_at_300_°C_per_s": "3.8e+13", "log10_rate_constant_per_s": {"rev-vdW-DF2": [-33.1, -24.9, -19.1], "r²SCAN+rVV10": [-35.8, -27.1, -21.0], "optB88-vdW": [-33.8, -25.4, -19.5], "RPBE": [-31.8, -23.8, -18.2], "range": [4.0, 3.3, 2.8], "range_without_RPBE": [2.7, 2.2, 1.9]}}, "from_the_gas": {"about": "Of an ideal gas that is trapped at every collision, and then either leaves or takes this step, on 15 sites a nm².", "collisions_per_site_and_s_at_10_Pa": [14000.0, 13000.0, 12000.0], "log10_chance_per_collision": {"rev-vdW-DF2": [0.0, 0.0, 0.0], "r²SCAN+rVV10": [0.0, 0.0, 0.0], "optB88-vdW": [0.0, 0.0, 0.0], "RPBE": [0.0, 0.0, 0.0], "range": [0.0, 0.0, 0.0], "range_without_RPBE": [0.0, 0.0, 0.0]}}}, "in_rev-vdW-DF2": {"apart": {"O2*": "O to 1 Si (×2)", "O*": "O to 2 Si"}, "along_the_path": {"before": {"eV_against_the_top_on_the_structures_mesh": -0.03, "parting_O1–O2_Å": 1.5, "bonded": "O to 1 Si (×2)"}, "top": {"eV_against_the_top_on_the_structures_mesh": 0.0, "parting_O1–O2_Å": 1.62, "bonded": "O to 1 Si (×2)"}, "after": {"eV_against_the_top_on_the_structures_mesh": -2.66, "parting_O1–O2_Å": 3.48, "bonded": "O to 1 Co and 1 Si (×2)"}}, "at_the_top": {"bonds_to_the_slab_Å": {"O1–Si(s)": [1.68], "O2–Si(s)": [1.68]}, "own_bonds_Å": {"O1–O2": 1.62}, "bader_charge_e": -1.75, "bader_charges_e": {"O1": -0.87, "O2": -0.87}, "work_function_eV": {"clean": 5.09, "with_it": 5.47}, "largest_move_of_a_slab_atom_Å": 0.12, "wavenumbers_cm-1": "328i 84 146 241 583 636", "structure_Å": "O1 0.00 0.00 1.45; O2 -1.62 0.01 1.45; Si(s) 0.55 0.46 -0.06; Si(s) -2.17 -0.45 -0.06"}}, "doubts": ["Some of these results are doubtful; see the notes after them."], "notes_on_the_results": {"doubts": ["On PET-MAD the molecule broke as it landed in 35 of 40 tries, so it probably also has a faster way to split than this one."]}, "run_times": ["a search for a fragment's poses with the learned potential PET-MAD (92 atoms): 500 s on 16 vCPUs (AMD EPYC).", "a search for a step's saddles with the learned potential PET-MAD (92 atoms): 1,292 s on 16 vCPUs (AMD EPYC).", "rev-vdW-DF2 search for a saddle and its ends in our DFT code, with the learned potential PET-MAD choosing the steps, 2 runs (92 atoms): 616 to 683 s each on 16 vCPUs (AMD EPYC, Intel Xeon).", "rev-vdW-DF2 relaxation of a slab in our DFT code (90 atoms): 25 s on 16 vCPUs (AMD EPYC).", "rev-vdW-DF2 single point on a slab in our DFT code, with a search for lower electronic states, 3 runs (90 to 92 atoms): 28 to 705 s each on 16 vCPUs (AMD EPYC, Intel Xeon).", "r²SCAN+rVV10 single point on a slab in our DFT code, with a search for lower electronic states, 2 runs (90 to 92 atoms): 166 to 234 s each on 16 vCPUs (Intel Xeon).", "optB88-vdW single point on a slab in our DFT code, with a search for lower electronic states, 2 runs (90 to 92 atoms): 46 to 48 s each on 16 vCPUs (Intel Xeon).", "RPBE single point on a slab in our DFT code, with a search for lower electronic states, 2 runs (90 to 92 atoms): 50 s each on 16 vCPUs (Intel Xeon).", "searches for saddles and their ends with a learned potential, and not DFT (92 atoms): 36 s on one shared H100.", "rev-vdW-DF2 force constants of an adsorbate by finite differences in our DFT code (92 atoms): 145 s on 16 vCPUs (AMD EPYC)."]}